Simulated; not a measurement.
{"formula": "Cs3LaSb2Te6", "space_group": "C2/m", "property": "Bader charges", "method": {"name": "r²SCAN+rVV10, with Bader's analysis of the density", "program": "our DFT code", "known_error": "In our tests on over 100 crystals, our DFT code's and VASP's mean charges of an element differed by 0.01 e in the median, and by about 0.3 e at most, in perchlorates, where our DFT code's match a calculation with all the electrons."}, "notes": ["A Bader charge is not an oxidation state: in a salt it's usually smaller, and in an alloy it also counts how the atoms share the space.", "Our own script averages the atoms' charges, and gives any maximum of the density on a bond between two like atoms of a non-metal or metalloid to those atoms.", "The values leave out spin–orbit coupling.", "The remaining notes are on the crystal's structure and ground state.", "The gap in r²SCAN+rVV10 is typically 20 to 30% too narrow, by our tests.", "With spin–orbit coupling a gap in r²SCAN+rVV10 is usually too narrow, so it needn't be nearer the real one than the gap without."], "values": {"mean_charges_e": {"Cs": 0.75, "La": 1.74, "Sb": 0.75, "Te": -0.91}, "mean_basin_volumes_Å3": {"Cs": 40.8, "La": 24.2, "Sb": 25.8, "Te": 47.6}}, "structure": {"cell": {"a": 7.946, "b": 13.761, "c": 9.244, "beta": 106.68}, "sites": [["Cs", "2a", 0, 0, 0], ["Cs", "4g", 0, 0.338, 0], ["La", "2d", 0, 0.5, 0.5], ["Sb", "4h", 0, 0.1671, 0.5], ["Te", "4i", 0.2173, 0, 0.6907], ["Te", "8j", 0.2378, 0.3269, 0.6931]], "relaxed_in": "r²SCAN+rVV10", "starting_structure": "a calculated one from the Alexandria database"}, "ground_state": {"method": "r²SCAN+rVV10", "program": "our DFT code", "energy_above_hull_meV_per_atom": 25, "magnetic_order": "none"}, "run_times": {"this_property": ["Our DFT code, r²SCAN+rVV10 single point with Bader charges (12 atoms, 100 k-points): 25 s on 16 vCPUs (Intel Xeon)."]}}